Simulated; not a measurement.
{"material": "Bi(0001) on ZrO₂(−111) (baddeleyite structure)", "family": "metal films on oxides and halides", "design": {"metal": "Bi(0001)", "substrate": "ZrO2(-111)"}, "interface": "Bi(0001) on ZrO₂(−111) (baddeleyite structure)", "metal_structure": "α-arsenic", "model": "A clean film on a clean face, at 0 K. It is strained to a common cell with at least six of its atoms to a layer, and never to a smaller one or a multiple of that, even where the two lattices match, so it usually meets the face at many different sites. The work of adhesion is the work to part them, or twice the metal's surface energy if that is less. The contact angle follows from it by the Young–Dupré equation.", "method": "r²SCAN+rVV10 with PAW at 450 eV, in the DFT code. The learned potential PET-MAD searched for the face's reconstruction and the film's placing, and DFT relaxed the lowest that it found, with the ceramic's lower half held and the film's outer layers rigid. There is no dipole correction. Each material's crystal and surface energy, and an insulator's band edges, were calculated once beforehand, and aren't among this design's timed runs.", "check_against_measurements": {"summary": "The work of adhesion was compared with published wetting, mostly read at second hand (Harding 1970, Ogino 1973, Li 1992, Gladkikh 2015, and others). Nearly all is of liquid drops, whose works were divided by 0.78, the median ratio of the liquids' measured tensions to the calculated surface energies. On 46 pairs, changes were 0.73 J/m² off, against 0.84 for predicting none, but changes of substrate alone were no better than predicting none, and Fe, Co and Ni on silica came out about 1 J/m² too low. So the least change is supported only for a change of metal. A single contact angle, fitted to all pairs, does better, at 0.60. Pairs that reacted in the laboratory were left out, though some are allowed here, such as Ti on MgO. The angle was not scored, and the height and the barrier are unchecked. Three pairs that were found later, on Y₂O₃ and BaTiO₃, were missed by 0.4 to 0.6 J/m², and leave those figures nearly as they are. Only 16 of the listed crystals were compared, so the rest are unchecked, as are films of Sb, Bi and compounds.", "properties": {"work of adhesion": {"bar": "missed, with an error in a change of 0.73 J/m² where at most 0.45 was allowed, and 73% of signs right where 80% were needed", "least_change_taken_as_resolved": "0.8 J/m²"}}, "failed": {"a work of adhesion's change between two substrates": "an error in a change of 0.68 J/m², against a bar of 0.45 and 0.60 for predicting no change"}}, "known_limit": "The work to part is the strained film's, while the metal's surface energy is the unstrained one. The contact angle, the cap on the work of adhesion and any interface energy therefore mix the two, and may be biased where the strain changes the film's area by over 5%, as it does in this cell. The size of that bias wasn't calculated.", "warnings": ["There is no spin–orbit coupling, which weakens the bonds of metallic bismuth, and lowers the conduction edge of a compound of lead or bismuth.", "To fit the cell, the film is strained by over 7% in one direction, far more than a thick film would hold. The work to part is that strained film's, while the metal's surface energy, which sets the contact angle and caps the work of adhesion, is the unstrained one."], "work_of_adhesion_J_per_m2": 0.37, "work_to_part_J_per_m2": 0.37, "work_to_part_before_sides_relax_J_per_m2": 0.43, "work_to_part_by_PET_MAD_J_per_m2": 0.16, "contact_angle_degrees": 79, "metal_surface_energy_J_per_m2": 0.31, "ceramic_surface_energy_mean_of_both_faces_J_per_m2": 1.38, "first_layer_above_highest_ceramic_atom_angstrom": 2.29, "first_layer_to_nearest_ceramic_atom": {"Bi–O": {"least_angstrom": 2.41, "mean_angstrom": 3.16}, "Bi–Zr": {"least_angstrom": 3.44, "mean_angstrom": 3.76}}, "in_the_top_angstrom_of_a_cell_of_the_bare_face": "4 O and 1 Zr", "area_angstrom2": 133.0, "film_principal_strains": [0.0988, -0.0227], "angle_as_laid_between_film_shortest_in_plane_bond_and_face_shortest_repeat_degrees": 12.1, "k_mesh": [3, 3, 1], "electron_barrier_with_HSE06_edges_eV": 1.57, "ceramic_HSE06_gap_on_its_mesh_eV": 5.23, "barrier_range_over_the_middle_atoms_eV": 0.86, "barrier_definition": "The bulk's HSE06 conduction edge, lined up on the electrostatic potential at the slab's middle atoms, less the slab's r²SCAN+rVV10 Fermi level. The range is the span of those atoms' line-ups. That span is between single sites of a thin, relaxed slab, and isn't the mean's error. In 173 test designs the innermost atoms alone moved the mean by at most about 0.25 eV.", "bulk_HSE06_and_r2SCAN_edges_seconds_on_16_CPUs": 103, "crystals": ["ZrO₂ is indexed in P21/c, with a = 5.131 Å, b = 5.232 Å, c = 5.290 Å, β = 99.2°, as DFT relaxed it.", "Bi is indexed in R-3m, with a = 4.521 Å, c = 12.034 Å, as DFT relaxed it. It started from the Crystallography Open Database's entry 9009658, which PET-MAD relaxed first."], "structure_relaxed_by_PET_MAD": {"cell_angstrom": [[10.009, 6.566, 0.0], [-10.254, 6.566, 0.0], [0.0, 0.0, 31.849]], "elements": ["O", "O", "O", "O", "O", "O", "O", "O", "O", "Zr", "Zr", "Zr", "O", "O", "O", "Zr", "Zr", "Zr", "Zr", "Zr", "Zr", "O", "O", "O", "Zr", "Zr", "Zr", "O", "O", "O", "O", "O", "O", "O", "O", "O", "O", "O", "O", "O", "O", "O", "O", "O", "O", "Zr", "Zr", "Zr", "O", "O", "O", "Zr", "Zr", "Zr", "Zr", "Zr", "Zr", "O", "O", "O", "Zr", "Zr", "Zr", "O", "O", "O", "O", "O", "O", "O", "O", "O", "O", "O", "O", "O", "O", "O", "O", "O", "O", "Zr", "Zr", "Zr", "O", "O", "O", "Zr", "Zr", "Zr", "Zr", "Zr", "Zr", "O", "O", "O", "Zr", "Zr", "Zr", "O", "O", "O", "O", "O", "O", "O", "O", "O", "Bi", "Bi", "Bi", "Bi", "Bi", "Bi", "Bi", "Bi", "Bi", "Bi", "Bi", "Bi", "Bi", "Bi", "Bi", "Bi", "Bi", "Bi", "Bi", "Bi", "Bi", "Bi", "Bi", "Bi", "Bi", "Bi", "Bi", "Bi", "Bi", "Bi", "Bi", "Bi", "Bi", "Bi", "Bi", "Bi", "Bi", "Bi", "Bi", "Bi", "Bi", "Bi"], "positions_angstrom": [[-1.772, 8.137, 5.5], [1.728, 1.572, 5.5], [4.982, 8.137, 5.5], [1.202, 9.013, 5.938], [-5.552, 9.013, 5.938], [-2.052, 2.448, 5.938], [-0.276, 12.367, 6.017], [3.224, 5.801, 6.017], [-3.531, 5.801, 6.017], [3.211, 8.064, 6.373], [-3.543, 8.064, 6.373], [-0.044, 1.498, 6.373], [3.368, 10.199, 6.358], [-3.386, 10.199, 6.358], [0.113, 3.634, 6.358], [1.355, 10.973, 6.643], [4.855, 4.407, 6.643], [-1.899, 4.407, 6.643], [-5.319, 5.115, 6.913], [-2.064, 11.681, 6.913], [1.436, 5.115, 6.913], [-7.284, 6.0, 6.698], [6.225, 6.0, 6.698], [-0.53, 6.0, 6.698], [-0.401, 8.067, 6.938], [-7.156, 8.067, 6.938], [6.354, 8.067, 6.938], [-0.604, 10.236, 7.44], [2.896, 3.671, 7.44], [-3.859, 3.671, 7.44], [1.6, 7.091, 7.634], [-5.155, 7.091, 7.634], [8.354, 7.091, 7.634], [-2.37, 8.015, 7.989], [1.13, 1.45, 7.989], [4.385, 8.015, 7.989], [1.602, 10.656, 8.623], [5.102, 4.09, 8.623], [-1.653, 4.09, 8.623], [-5.605, 4.805, 9.0], [-2.35, 11.371, 9.0], [1.15, 4.805, 9.0], [-0.13, 8.273, 9.226], [-6.884, 8.273, 9.226], [6.625, 8.273, 9.226], [-0.375, 10.483, 9.546], [3.125, 3.917, 9.546], [-3.63, 3.917, 9.546], [-0.157, 12.528, 9.634], [3.343, 5.962, 9.634], [-3.412, 5.962, 9.634], [1.375, 6.855, 9.808], [-5.38, 6.855, 9.808], [8.13, 6.855, 9.808], [-2.111, 7.52, 9.969], [1.389, 0.954, 9.969], [4.644, 7.52, 9.969], [2.679, 8.43, 10.147], [-4.069, 8.435, 10.156], [-0.572, 1.87, 10.144], [2.883, 10.478, 10.238], [-3.869, 10.485, 10.226], [-0.384, 3.906, 10.253], [-7.333, 6.104, 10.572], [6.174, 6.115, 10.566], [-0.572, 6.116, 10.602], [-1.873, 9.567, 10.791], [1.613, 3.009, 10.804], [4.872, 9.57, 10.8], [0.919, 10.281, 11.176], [4.425, 3.75, 11.153], [-2.334, 3.747, 11.191], [-5.115, 6.396, 11.822], [8.392, 6.415, 11.82], [1.621, 6.429, 11.861], [-2.31, 7.284, 12.165], [-9.082, 7.274, 12.168], [4.412, 7.28, 12.168], [3.13, 10.721, 12.366], [-3.613, 10.744, 12.341], [-0.124, 4.17, 12.391], [-7.102, 6.328, 12.824], [6.427, 6.337, 12.821], [-0.395, 6.336, 12.818], [-0.216, 8.368, 13.2], [-6.952, 8.395, 13.062], [6.54, 8.398, 13.099], [-2.173, 9.282, 12.848], [1.33, 2.697, 12.885], [4.587, 9.281, 12.874], [1.166, 9.981, 13.143], [4.665, 3.415, 13.103], [-2.087, 3.415, 13.192], [-0.854, 10.762, 13.388], [2.641, 4.221, 13.399], [-4.115, 4.21, 13.447], [-3.964, 6.33, 13.45], [9.564, 6.325, 13.439], [2.854, 6.326, 13.407], [2.787, 8.564, 13.788], [-3.999, 8.616, 13.705], [-0.47, 1.999, 13.761], [1.33, 11.924, 13.862], [4.819, 5.369, 13.83], [-1.931, 5.407, 13.874], [-5.744, 6.264, 14.324], [7.761, 6.241, 14.31], [1.037, 6.228, 14.429], [-6.563, 17.405, 16.67], [-0.67, 11.845, 16.778], [-2.304, 16.351, 16.718], [6.561, 14.434, 16.779], [2.141, 15.438, 16.677], [0.664, 20.08, 16.596], [-5.022, 12.708, 16.789], [-4.754, 15.48, 18.284], [-8.998, 16.596, 18.239], [-0.318, 14.586, 18.243], [-1.788, 19.055, 18.18], [4.06, 13.56, 18.215], [2.525, 18.16, 18.185], [-3.108, 10.773, 18.229], [-7.214, 14.142, 20.725], [-1.32, 8.514, 20.725], [-2.854, 13.204, 20.725], [-4.39, 17.894, 20.725], [1.505, 12.266, 20.725], [-0.03, 16.956, 20.725], [4.33, 16.018, 20.725], [-6.784, 16.956, 22.338], [-0.89, 11.328, 22.338], [-2.425, 16.018, 22.338], [6.295, 14.142, 22.338], [1.935, 15.08, 22.338], [0.4, 19.77, 22.338], [-5.249, 12.266, 22.338], [-4.819, 15.08, 24.736], [-9.179, 16.018, 24.736], [-0.46, 14.142, 24.736], [-1.995, 18.832, 24.736], [3.9, 13.204, 24.736], [2.365, 17.894, 24.736], [-3.284, 10.39, 24.736], [-7.214, 14.142, 26.349], [-1.32, 8.514, 26.349], [-2.854, 13.204, 26.349], [-4.39, 17.894, 26.349], [1.505, 12.266, 26.349], [-0.03, 16.956, 26.349], [4.33, 16.018, 26.349]]}, "structure_relaxed_by_DFT": {"cell_angstrom": [[10.009, 6.566, 0.0], [-10.254, 6.566, 0.0], [0.0, 0.0, 31.849]], "elements": ["O", "O", "O", "O", "O", "O", "O", "O", "O", "Zr", "Zr", "Zr", "O", "O", "O", "Zr", "Zr", "Zr", "Zr", "Zr", "Zr", "O", "O", "O", "Zr", "Zr", "Zr", "O", "O", "O", "O", "O", "O", "O", "O", "O", "O", "O", "O", "O", "O", "O", "O", "O", "O", "Zr", "Zr", "Zr", "O", "O", "O", "Zr", "Zr", "Zr", "Zr", "Zr", "Zr", "O", "O", "O", "Zr", "Zr", "Zr", "O", "O", "O", "O", "O", "O", "O", "O", "O", "O", "O", "O", "O", "O", "O", "O", "O", "O", "Zr", "Zr", "Zr", "O", "O", "O", "Zr", "Zr", "Zr", "Zr", "Zr", "Zr", "O", "O", "O", "Zr", "Zr", "Zr", "O", "O", "O", "O", "O", "O", "O", "O", "O", "Bi", "Bi", "Bi", "Bi", "Bi", "Bi", "Bi", "Bi", "Bi", "Bi", "Bi", "Bi", "Bi", "Bi", "Bi", "Bi", "Bi", "Bi", "Bi", "Bi", "Bi", "Bi", "Bi", "Bi", "Bi", "Bi", "Bi", "Bi", "Bi", "Bi", "Bi", "Bi", "Bi", "Bi", "Bi", "Bi", "Bi", "Bi", "Bi", "Bi", "Bi", "Bi"], "positions_angstrom": [[-1.772, 8.137, 5.5], [1.728, 1.572, 5.5], [4.982, 8.137, 5.5], [1.202, 9.013, 5.938], [-5.552, 9.013, 5.938], [-2.052, 2.448, 5.938], [-0.276, 12.367, 6.017], [3.224, 5.801, 6.017], [-3.531, 5.801, 6.017], [3.211, 8.064, 6.373], [-3.543, 8.064, 6.373], [-0.044, 1.498, 6.373], [3.368, 10.199, 6.358], [-3.386, 10.199, 6.358], [0.113, 3.634, 6.358], [1.355, 10.973, 6.643], [4.855, 4.407, 6.643], [-1.899, 4.407, 6.643], [-5.319, 5.115, 6.913], [-2.064, 11.681, 6.913], [1.436, 5.115, 6.913], [-7.284, 6.0, 6.698], [6.225, 6.0, 6.698], [-0.53, 6.0, 6.698], [-0.401, 8.067, 6.938], [-7.156, 8.067, 6.938], [6.354, 8.067, 6.938], [-0.604, 10.236, 7.44], [2.896, 3.671, 7.44], [-3.859, 3.671, 7.44], [1.6, 7.091, 7.634], [-5.155, 7.091, 7.634], [8.354, 7.091, 7.634], [-2.37, 8.015, 7.989], [1.13, 1.45, 7.989], [4.385, 8.015, 7.989], [1.602, 10.656, 8.623], [5.102, 4.09, 8.623], [-1.653, 4.09, 8.623], [-5.605, 4.805, 9.0], [-2.35, 11.371, 9.0], [1.15, 4.805, 9.0], [-0.13, 8.273, 9.226], [-6.884, 8.273, 9.226], [6.625, 8.273, 9.226], [-0.375, 10.483, 9.546], [3.125, 3.917, 9.546], [-3.63, 3.917, 9.546], [-0.157, 12.528, 9.634], [3.343, 5.962, 9.634], [-3.412, 5.962, 9.634], [1.375, 6.855, 9.808], [-5.38, 6.855, 9.808], [8.13, 6.855, 9.808], [-2.111, 7.52, 9.969], [1.389, 0.954, 9.969], [4.644, 7.52, 9.969], [2.673, 8.433, 10.128], [-4.075, 8.436, 10.133], [-0.58, 1.869, 10.126], [2.878, 10.477, 10.248], [-3.873, 10.483, 10.233], [-0.388, 3.903, 10.262], [-7.342, 6.098, 10.549], [6.168, 6.109, 10.538], [-0.582, 6.109, 10.573], [-1.879, 9.569, 10.78], [1.608, 3.01, 10.788], [4.864, 9.577, 10.79], [0.912, 10.28, 11.166], [4.424, 3.75, 11.134], [-2.342, 3.743, 11.17], [-5.115, 6.374, 11.797], [8.394, 6.39, 11.796], [1.624, 6.399, 11.817], [-2.321, 7.29, 12.144], [-9.093, 7.278, 12.149], [4.412, 7.288, 12.14], [3.117, 10.707, 12.359], [-3.62, 10.736, 12.326], [-0.134, 4.149, 12.377], [-7.093, 6.324, 12.817], [6.429, 6.33, 12.807], [-0.379, 6.325, 12.808], [-0.218, 8.372, 13.146], [-6.948, 8.389, 12.981], [6.538, 8.399, 13.052], [-2.175, 9.28, 12.857], [1.333, 2.695, 12.898], [4.585, 9.279, 12.888], [1.16, 9.977, 13.155], [4.661, 3.405, 13.102], [-2.089, 3.405, 13.198], [-0.855, 10.761, 13.379], [2.646, 4.206, 13.384], [-4.113, 4.204, 13.438], [-3.945, 6.324, 13.442], [9.572, 6.332, 13.436], [2.851, 6.32, 13.387], [2.774, 8.542, 13.753], [-4.018, 8.608, 13.666], [-0.483, 1.985, 13.736], [1.325, 11.934, 13.835], [4.813, 5.369, 13.789], [-1.934, 5.402, 13.836], [-5.748, 6.265, 14.289], [7.746, 6.255, 14.277], [1.026, 6.215, 14.34], [-6.589, 17.371, 16.553], [-0.686, 11.781, 16.694], [-2.307, 16.318, 16.639], [6.576, 14.374, 16.687], [2.099, 15.432, 16.542], [0.572, 20.126, 16.611], [-5.044, 12.738, 16.68], [-4.776, 15.491, 18.233], [-9.016, 16.52, 18.177], [-0.327, 14.544, 18.183], [-1.848, 19.0, 18.203], [4.02, 13.546, 18.108], [2.499, 18.184, 18.109], [-3.152, 10.762, 18.153], [-7.19, 14.158, 20.544], [-1.295, 8.53, 20.544], [-2.83, 13.22, 20.544], [-4.365, 17.91, 20.544], [1.529, 12.282, 20.544], [-0.006, 16.972, 20.544], [4.354, 16.034, 20.544], [-6.76, 16.972, 22.157], [-0.866, 11.344, 22.157], [-2.4, 16.034, 22.157], [6.319, 14.158, 22.157], [1.959, 15.096, 22.157], [0.424, 19.786, 22.157], [-5.225, 12.282, 22.157], [-4.795, 15.096, 24.555], [-9.155, 16.034, 24.555], [-0.436, 14.158, 24.555], [-1.971, 18.848, 24.555], [3.924, 13.22, 24.555], [2.389, 17.91, 24.555], [-3.26, 10.406, 24.555], [-7.19, 14.158, 26.168], [-1.295, 8.53, 26.168], [-2.83, 13.22, 26.168], [-4.365, 17.91, 26.168], [1.529, 12.282, 26.168], [-0.006, 16.972, 26.168], [4.354, 16.034, 26.168]]}, "run_times": ["search of a film's placings with PET-MAD (150 atoms): 125 s on 16 vCPUs (AMD EPYC).", "r²SCAN+rVV10 relaxation of a slab, 5 runs (42 to 150 atoms): 32 to 474 s each on 16 vCPUs (AMD EPYC, Intel Xeon).", "r²SCAN+rVV10 levels of a slab (150 atoms): 201 s on 16 vCPUs (Intel Xeon)."]}